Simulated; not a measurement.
{"formula": "Ba2Mn(OH)6", "space_group": "P2_1/c", "property": "infrared spectrum", "method": {"name": "r²SCAN+U (U = 1.7 eV on Mn), from the harmonic vibrations at Γ and the Born charges, with those charges from Berry phases, and with the electronic permittivity in HSE06", "program": "dft", "known_error": "In our tests of r²SCAN on 200 measured infrared and Raman lines of 41 crystals, half of the frequencies were within 1.6% and nine in ten within 7%, soft ones worst, but no intensity was compared with a measurement; none of those tests was on a magnet."}, "notes": ["In our tests HSE06's electronic permittivity was 5% below the measured one in MnO, and 7 to 25% below PBEsol+U's in four oxides.", "By symmetry, the optical modes are 21Ag + 21Bg, seen in Raman spectra alone; and 23Au + 22Bu, seen in infrared spectra alone.", "Only a few kinds of bond are examined in naming a mode's motion, so it may also stretch others.", "The lines are at their harmonic, transverse frequencies. Stability away from Γ wasn't calculated. Intensities are areas, averaged over directions and for a mole of the formula as it's written. A relative one has the largest as 100, and is null where symmetry forbids the line. Brackets give the direction of the field that is absorbed. Only the main shares of the kinetic energy are given.", "Harmonic stretches of bonds to H lie several per cent above the real ones.", "The remaining notes are on the crystal's structure and ground state.", "In our tests on oxides of divalent Mn or Ni, the gap in r²SCAN with a U was mostly too narrow, by up to 1.8 eV.", "r²SCAN+U can choose the wrong magnetic order, or give one to a crystal that really has none."], "structure": {"cell": {"a": 6.031, "b": 6.395, "c": 10.409, "beta": 124.83}, "sites": [["Ba", "4e", 0.27, 0.0619, 0.7467], ["Mn", "2a", 0, 0, 0], ["O", "4e", 0.1671, 0.0198, 0.2493], ["O", "4e", 0.2226, 0.7205, 0.0379], ["O", "4e", 0.3598, 0.2138, 0.0458], ["H", "4e", 0.3175, 0.5733, 0.8154], ["H", "4e", 0.3157, 0.7109, -0.0127], ["H", "4e", 0.284, 0.174, 0.4697]], "relaxed_in": "r²SCAN+U (U = 1.7 eV on Mn)", "starting_structure": "a measured one from the Crystallography Open Database"}, "values": {"infrared_active_lines": 45, "strongest_line_cm-1": 3715, "its_intensity_km_per_mol": 610, "total_intensity_km_per_mol": 6567, "highest_polar_longitudinal_frequency_cm-1": 3724, "lines": [{"frequency_cm-1": 65, "symmetry": "Ag", "relative_intensity": null, "raman_active": true, "kinetic_energy": "Ba 92%"}, {"frequency_cm-1": 73, "symmetry": "Au (∥ b)", "relative_intensity": 1, "raman_active": false, "kinetic_energy": "Ba 82%"}, {"frequency_cm-1": 73, "symmetry": "Bg", "relative_intensity": null, "raman_active": true, "kinetic_energy": "Ba 93%"}, {"frequency_cm-1": 77, "symmetry": "Bu (⊥ b)", "relative_intensity": 8, "raman_active": false, "kinetic_energy": "Ba 64%, Mn 23%"}, {"frequency_cm-1": 83, "symmetry": "Au (∥ b)", "relative_intensity": 2, "raman_active": false, "kinetic_energy": "Ba 81%"}, {"frequency_cm-1": 88, "symmetry": "Ag", "relative_intensity": null, "raman_active": true, "kinetic_energy": "Ba 95%"}, {"frequency_cm-1": 96, "symmetry": "Ag", "relative_intensity": null, "raman_active": true, "kinetic_energy": "Ba 96%"}, {"frequency_cm-1": 97, "symmetry": "Bg", "relative_intensity": null, "raman_active": true, "kinetic_energy": "Ba 95%"}, {"frequency_cm-1": 112, "symmetry": "Bg", "relative_intensity": null, "raman_active": true, "kinetic_energy": "Ba 89%"}, {"frequency_cm-1": 112, "symmetry": "Au (∥ b)", "relative_intensity": 2, "raman_active": false, "kinetic_energy": "Mn 64%, O 25%"}, {"frequency_cm-1": 116, "symmetry": "Bu (⊥ b)", "relative_intensity": 51, "raman_active": false, "kinetic_energy": "Mn 37%, O 33%, Ba 29%"}, {"frequency_cm-1": 128, "symmetry": "Bu (⊥ b)", "relative_intensity": 49, "raman_active": false, "kinetic_energy": "O 48%, Ba 28%, Mn 22%"}, {"frequency_cm-1": 131, "symmetry": "Au (∥ b)", "relative_intensity": 0, "raman_active": false, "kinetic_energy": "O 43%, Mn 37%, Ba 19%"}, {"frequency_cm-1": 136, "symmetry": "Bu (⊥ b)", "relative_intensity": 9, "raman_active": false, "kinetic_energy": "Mn 40%, O 37%, Ba 21%"}, {"frequency_cm-1": 151, "symmetry": "Au (∥ b)", "relative_intensity": 48, "raman_active": false, "kinetic_energy": "O 53%, Mn 24%, Ba 22%"}, {"frequency_cm-1": 155, "symmetry": "Ag", "relative_intensity": null, "raman_active": true, "kinetic_energy": "O 97%", "motion": "shifts OH groups"}, {"frequency_cm-1": 156, "symmetry": "Bu (⊥ b)", "relative_intensity": 43, "raman_active": false, "kinetic_energy": "Mn 46%, O 39%", "motion": "stretches Mn–O"}, {"frequency_cm-1": 164, "symmetry": "Bg", "relative_intensity": null, "raman_active": true, "kinetic_energy": "O 98%", "motion": "shifts OH groups"}, {"frequency_cm-1": 165, "symmetry": "Ag", "relative_intensity": null, "raman_active": true, "kinetic_energy": "O 96%", "motion": "shifts OH groups"}, {"frequency_cm-1": 165, "symmetry": "Au (∥ b)", "relative_intensity": 7, "raman_active": false, "kinetic_energy": "Mn 44%, O 42%", "motion": "stretches Mn–O"}, {"frequency_cm-1": 177, "symmetry": "Bg", "relative_intensity": null, "raman_active": true, "kinetic_energy": "O 95%", "motion": "shifts OH groups"}, {"frequency_cm-1": 180, "symmetry": "Bg", "relative_intensity": null, "raman_active": true, "kinetic_energy": "O 98%", "motion": "shifts OH groups"}, {"frequency_cm-1": 194, "symmetry": "Au (∥ b)", "relative_intensity": 3, "raman_active": false, "kinetic_energy": "O 91%", "motion": "shifts OH groups"}, {"frequency_cm-1": 195, "symmetry": "Bu (⊥ b)", "relative_intensity": 2, "raman_active": false, "kinetic_energy": "O 94%", "motion": "shifts OH groups"}, {"frequency_cm-1": 198, "symmetry": "Ag", "relative_intensity": null, "raman_active": true, "kinetic_energy": "O 94%", "motion": "shifts OH groups"}, {"frequency_cm-1": 209, "symmetry": "Au (∥ b)", "relative_intensity": 0, "raman_active": false, "kinetic_energy": "O 88%", "motion": "shifts OH groups"}, {"frequency_cm-1": 210, "symmetry": "Bg", "relative_intensity": null, "raman_active": true, "kinetic_energy": "O 87%", "motion": "shifts OH groups"}, {"frequency_cm-1": 210, "symmetry": "Bu (⊥ b)", "relative_intensity": 5, "raman_active": false, "kinetic_energy": "O 86%", "motion": "shifts OH groups"}, {"frequency_cm-1": 216, "symmetry": "Ag", "relative_intensity": null, "raman_active": true, "kinetic_energy": "O 90%", "motion": "shifts OH groups"}, {"frequency_cm-1": 222, "symmetry": "Bu (⊥ b)", "relative_intensity": 51, "raman_active": false, "kinetic_energy": "O 73%, Mn 22%", "motion": "shifts OH groups"}, {"frequency_cm-1": 225, "symmetry": "Ag", "relative_intensity": null, "raman_active": true, "kinetic_energy": "O 92%", "motion": "shifts OH groups"}, {"frequency_cm-1": 228, "symmetry": "Ag", "relative_intensity": null, "raman_active": true, "kinetic_energy": "O 97%", "motion": "shifts OH groups"}, {"frequency_cm-1": 233, "symmetry": "Au (∥ b)", "relative_intensity": 1, "raman_active": false, "kinetic_energy": "O 91%", "motion": "shifts OH groups"}, {"frequency_cm-1": 246, "symmetry": "Bg", "relative_intensity": null, "raman_active": true, "kinetic_energy": "O 94%", "motion": "shifts OH groups"}, {"frequency_cm-1": 251, "symmetry": "Bu (⊥ b)", "relative_intensity": 52, "raman_active": false, "kinetic_energy": "O 69%, Mn 22%", "motion": "shifts OH groups"}, {"frequency_cm-1": 252, "symmetry": "Au (∥ b)", "relative_intensity": 58, "raman_active": false, "kinetic_energy": "O 69%, Mn 27%", "motion": "shifts OH groups"}, {"frequency_cm-1": 259, "symmetry": "Bu (⊥ b)", "relative_intensity": 20, "raman_active": false, "kinetic_energy": "O 88%", "motion": "shifts OH groups"}, {"frequency_cm-1": 267, "symmetry": "Ag", "relative_intensity": null, "raman_active": true, "kinetic_energy": "O 93%", "motion": "shifts OH groups"}, {"frequency_cm-1": 268, "symmetry": "Au (∥ b)", "relative_intensity": 1, "raman_active": false, "kinetic_energy": "O 89%", "motion": "shifts OH groups"}, {"frequency_cm-1": 280, "symmetry": "Bg", "relative_intensity": null, "raman_active": true, "kinetic_energy": "O 91%", "motion": "shifts OH groups"}, {"frequency_cm-1": 285, "symmetry": "Ag", "relative_intensity": null, "raman_active": true, "kinetic_energy": "O 92%", "motion": "shifts OH groups"}, {"frequency_cm-1": 291, "symmetry": "Au (∥ b)", "relative_intensity": 0, "raman_active": false, "kinetic_energy": "O 90%", "motion": "shifts OH groups"}, {"frequency_cm-1": 308, "symmetry": "Bg", "relative_intensity": null, "raman_active": true, "kinetic_energy": "O 91%", "motion": "shifts OH groups"}, {"frequency_cm-1": 310, "symmetry": "Bu (⊥ b)", "relative_intensity": 0, "raman_active": false, "kinetic_energy": "O 77%, Mn 16%", "motion": "shifts OH groups"}, {"frequency_cm-1": 321, "symmetry": "Au (∥ b)", "relative_intensity": 1, "raman_active": false, "kinetic_energy": "O 69%, Mn 25%", "motion": "shifts OH groups"}, {"frequency_cm-1": 326, "symmetry": "Bg", "relative_intensity": null, "raman_active": true, "kinetic_energy": "O 91%", "motion": "shifts OH groups"}, {"frequency_cm-1": 331, "symmetry": "Bu (⊥ b)", "relative_intensity": 18, "raman_active": false, "kinetic_energy": "O 82%", "motion": "shifts OH groups"}, {"frequency_cm-1": 377, "symmetry": "Bu (⊥ b)", "relative_intensity": 8, "raman_active": false, "kinetic_energy": "O 78%, Mn 19%", "motion": "shifts OH groups"}, {"frequency_cm-1": 378, "symmetry": "Au (∥ b)", "relative_intensity": 28, "raman_active": false, "kinetic_energy": "O 75%, Mn 22%", "motion": "shifts OH groups"}, {"frequency_cm-1": 386, "symmetry": "Bg", "relative_intensity": null, "raman_active": true, "kinetic_energy": "O 95%", "motion": "shifts OH groups"}, {"frequency_cm-1": 393, "symmetry": "Ag", "relative_intensity": null, "raman_active": true, "kinetic_energy": "O 97%", "motion": "shifts OH groups"}, {"frequency_cm-1": 570, "symmetry": "Ag", "relative_intensity": null, "raman_active": true, "kinetic_energy": "H 98%", "motion": "turns OH groups"}, {"frequency_cm-1": 584, "symmetry": "Bg", "relative_intensity": null, "raman_active": true, "kinetic_energy": "H 97%", "motion": "turns OH groups"}, {"frequency_cm-1": 606, "symmetry": "Bu (⊥ b)", "relative_intensity": 10, "raman_active": false, "kinetic_energy": "H 98%", "motion": "turns OH groups"}, {"frequency_cm-1": 608, "symmetry": "Bg", "relative_intensity": null, "raman_active": true, "kinetic_energy": "H 96%", "motion": "turns OH groups"}, {"frequency_cm-1": 614, "symmetry": "Au (∥ b)", "relative_intensity": 6, "raman_active": false, "kinetic_energy": "H 99%", "motion": "turns OH groups"}, {"frequency_cm-1": 630, "symmetry": "Ag", "relative_intensity": null, "raman_active": true, "kinetic_energy": "H 96%", "motion": "turns OH groups"}, {"frequency_cm-1": 643, "symmetry": "Au (∥ b)", "relative_intensity": 38, "raman_active": false, "kinetic_energy": "H 92%", "motion": "turns OH groups"}, {"frequency_cm-1": 643, "symmetry": "Bu (⊥ b)", "relative_intensity": 29, "raman_active": false, "kinetic_energy": "H 94%", "motion": "turns OH groups"}, {"frequency_cm-1": 646, "symmetry": "Ag", "relative_intensity": null, "raman_active": true, "kinetic_energy": "H 93%", "motion": "turns OH groups"}, {"frequency_cm-1": 655, "symmetry": "Bg", "relative_intensity": null, "raman_active": true, "kinetic_energy": "H 92%", "motion": "turns OH groups"}, {"frequency_cm-1": 668, "symmetry": "Bu (⊥ b)", "relative_intensity": 59, "raman_active": false, "kinetic_energy": "H 95%", "motion": "turns OH groups"}, {"frequency_cm-1": 680, "symmetry": "Au (∥ b)", "relative_intensity": 19, "raman_active": false, "kinetic_energy": "H 94%", "motion": "turns OH groups"}, {"frequency_cm-1": 731, "symmetry": "Au (∥ b)", "relative_intensity": 18, "raman_active": false, "kinetic_energy": "H 97%", "motion": "turns OH groups"}, {"frequency_cm-1": 733, "symmetry": "Ag", "relative_intensity": null, "raman_active": true, "kinetic_energy": "H 96%", "motion": "turns OH groups"}, {"frequency_cm-1": 742, "symmetry": "Bg", "relative_intensity": null, "raman_active": true, "kinetic_energy": "H 96%", "motion": "turns OH groups"}, {"frequency_cm-1": 747, "symmetry": "Bu (⊥ b)", "relative_intensity": 7, "raman_active": false, "kinetic_energy": "H 96%", "motion": "turns OH groups"}, {"frequency_cm-1": 779, "symmetry": "Bu (⊥ b)", "relative_intensity": 61, "raman_active": false, "kinetic_energy": "H 96%", "motion": "turns OH groups"}, {"frequency_cm-1": 793, "symmetry": "Au (∥ b)", "relative_intensity": 5, "raman_active": false, "kinetic_energy": "H 94%", "motion": "turns OH groups"}, {"frequency_cm-1": 836, "symmetry": "Bg", "relative_intensity": null, "raman_active": true, "kinetic_energy": "H 98%", "motion": "turns OH groups"}, {"frequency_cm-1": 839, "symmetry": "Ag", "relative_intensity": null, "raman_active": true, "kinetic_energy": "H 97%", "motion": "turns OH groups"}, {"frequency_cm-1": 859, "symmetry": "Bu (⊥ b)", "relative_intensity": 42, "raman_active": false, "kinetic_energy": "H 98%", "motion": "turns OH groups"}, {"frequency_cm-1": 877, "symmetry": "Au (∥ b)", "relative_intensity": 2, "raman_active": false, "kinetic_energy": "H 97%", "motion": "turns OH groups"}, {"frequency_cm-1": 897, "symmetry": "Ag", "relative_intensity": null, "raman_active": true, "kinetic_energy": "H 98%", "motion": "turns OH groups"}, {"frequency_cm-1": 906, "symmetry": "Bg", "relative_intensity": null, "raman_active": true, "kinetic_energy": "H 97%", "motion": "turns OH groups"}, {"frequency_cm-1": 3640, "symmetry": "Ag", "relative_intensity": null, "raman_active": true, "kinetic_energy": "H 94%", "motion": "stretches O–H"}, {"frequency_cm-1": 3642, "symmetry": "Bg", "relative_intensity": null, "raman_active": true, "kinetic_energy": "H 94%", "motion": "stretches O–H"}, {"frequency_cm-1": 3648, "symmetry": "Bu (⊥ b)", "relative_intensity": 70, "raman_active": false, "kinetic_energy": "H 94%", "motion": "stretches O–H"}, {"frequency_cm-1": 3649, "symmetry": "Au (∥ b)", "relative_intensity": 53, "raman_active": false, "kinetic_energy": "H 94%", "motion": "stretches O–H"}, {"frequency_cm-1": 3672, "symmetry": "Au (∥ b)", "relative_intensity": 33, "raman_active": false, "kinetic_energy": "H 94%", "motion": "stretches O–H"}, {"frequency_cm-1": 3673, "symmetry": "Bu (⊥ b)", "relative_intensity": 47, "raman_active": false, "kinetic_energy": "H 94%", "motion": "stretches O–H"}, {"frequency_cm-1": 3674, "symmetry": "Ag", "relative_intensity": null, "raman_active": true, "kinetic_energy": "H 94%", "motion": "stretches O–H"}, {"frequency_cm-1": 3678, "symmetry": "Bg", "relative_intensity": null, "raman_active": true, "kinetic_energy": "H 94%", "motion": "stretches O–H"}, {"frequency_cm-1": 3713, "symmetry": "Ag", "relative_intensity": null, "raman_active": true, "kinetic_energy": "H 94%", "motion": "stretches O–H"}, {"frequency_cm-1": 3714, "symmetry": "Bg", "relative_intensity": null, "raman_active": true, "kinetic_energy": "H 94%", "motion": "stretches O–H"}, {"frequency_cm-1": 3715, "symmetry": "Bu (⊥ b)", "relative_intensity": 100, "raman_active": false, "kinetic_energy": "H 94%", "motion": "stretches O–H"}, {"frequency_cm-1": 3715, "symmetry": "Au (∥ b)", "relative_intensity": 5, "raman_active": false, "kinetic_energy": "H 94%", "motion": "stretches O–H"}]}, "ground_state": {"method": "r²SCAN+U", "program": "dft", "energy_above_hull_meV_per_atom": 0, "magnetic_order": "antiferromagnetic"}, "notes_on_the_results": {"notes": ["The Born charges, as means over directions and each element's atoms, are 2.65 for Ba, 2.27 for Mn, −1.66 for O and 0.40 for H."]}, "run_times": {"this_property": ["r²SCAN+U finite-difference Γ-point phonons with their ground state (30 atoms, 36 k-points, spin-polarised): 3.5 min on one H100 GPU.", "r²SCAN+U single point with Berry-phase polarisation, 26 runs (30 atoms, 48 k-points, spin-polarised): 75 s to 13 min each on 4 vCPUs, summing to 99 min.", "r²SCAN+U single point with Berry-phase polarisation, 20 runs (30 atoms, 48 k-points, spin-polarised): 46 to 91 s each on 16 vCPUs, summing to 21 min.", "HSE06 single point (30 atoms, 8 k-points, spin-polarised): 23 s on 16 vCPUs (Intel Xeon).", "HSE06 DFPT permittivity and Born charges with their ground state (30 atoms, 8 k-points, spin-polarised): 7.6 min on 16 vCPUs (Intel Xeon).", "Together these used 14 vCPU-hours and 3.5 min of an H100."]}}